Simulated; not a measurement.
{"fragment": "CH2C(O)CHC(CH2)O", "formula": "C5H5O2", "face": "PtSi(011)", "about": "Part of a network of reactions for the thermal atomic layer deposition of PtSi on itself. The slab was cut from the crystal at rev-vdW-DF2's lattice (a = 5.657, b = 3.626, c = 5.967 Å), and is 8.2 Å thick, with its lowest 50% of atoms held and Si outermost. In rev-vdW-DF2 it had the lowest surface energy of 37 endings of 9 low-index faces that aren't polar, each in its smallest cell, at chemical potentials midway between those of the film's equilibria with its two neighbouring solids. In rev-vdW-DF2's tests of this slab with Cl, CO and an adatom, a finer k-mesh than the energies' moved an energy of adsorption by up to 0.02 eV (1.4%), and more held layers by 0.11 eV (9.7%), where the percentages are of those energies' mean size.", "method": "Plane-wave PAW DFT. rev-vdW-DF2 made the structures and vibrations, from starts that learned potentials proposed, and r²SCAN+rVV10, optB88-vdW and RPBE are single points on those structures. optB88-vdW is close kin to rev-vdW-DF2, so their agreement shows little, and RPBE has no dispersion, so it binds large fragments too weakly. A star marks what is adsorbed. Each fragment is alone in its cell on a clean face, where a film that grows is crowded and rough. Energies are electronic, with no zero-point energy unless they say so. The slab is Pt48Si48, with its lowest 48 atoms held, in a cell of 1.58 nm² by 22.5 Å, with a dipole correction. Its k-mesh is 2×2 shifted for structures and 2×2 shifted for energies, which are extrapolated from a Gaussian smearing of 0.2 eV. Each energy had a search for lower electronic states. rev-vdW-DF2's also tested for a magnet, and the other methods have spin only where it found one. Free molecules and solids were relaxed in rev-vdW-DF2 too, in cells and meshes of their own, and each method has one cutoff for them and the slab. Atoms count as bonded within 1.22 times the sum of their covalent radii plus 0.1 Å, and hollows of different stacking aren't told apart. Wavenumbers are with the slab held still, so by the reduced mass the stretch of a bond to one of its atoms is too low, by up to about half where that atom is much the lighter.", "search": "The learned potential PET-MAD relaxed 112 starts, which were made by docking it at random sites. It then tried 96 changes to the lowest. Another learned potential relaxed 144 more starts. DFT relaxed 5 of the proposed structures.", "known_errors": ["Against 9 binding energies of H, O and small molecules on Ru, Rh and Ir, derived from measurements, the mean absolute error was 0.33 eV (29% of the mean size) in rev-vdW-DF2, 0.49 (43%) in r²SCAN+rVV10, 0.33 (29%) in optB88-vdW and 0.29 (25%) in RPBE. In rev-vdW-DF2, all of them were too strong. RPBE's error is mostly that of NH₃ and two alkanes, which it binds too weakly or not at all. In rev-vdW-DF2, 7 differences between them of over 0.2 eV (0.61 on average) were 25% off, and 100% had the right sign. So rev-vdW-DF2 missed our pass mark (0.2 eV and 25%, with differences under 50% off and 85% right in sign). Trends between faces are barely tested. No measured case had a halogen, a precursor or a large ligand, or was on Mo or a compound.", "A random 75 early fragments were searched again, about three times as hard and from another seed. In rev-vdW-DF2 that found a state over 0.1 eV lower (3% of a mean formation energy) in 6 of them, by at most 0.8 eV. The larger ones among them had had about 50 to 65 starts on PET-MAD, where later ones have 112."], "first_starts_that_became_something_else_on_PET-MAD": {"CH2CCHC(CH2)O* + O*": 3, "cyclo[C(O)CH(C(CH2)(O))CH2]*": 2, "cyclo[C(O)CH2CH2C(O)CH]*": 2, "CH2C(O)CHCH2CO*": 1}, "formation_energy_eV": {"reaction": "5 CH4(g) + 2 H2O(g) → CH2C(O)CHC(CH2)O* + 9.5 H2(g)", "rev-vdW-DF2": 3.73, "r²SCAN+rVV10": 4.05, "optB88-vdW": 3.56, "RPBE": 6.02, "range": "2.46 eV, 57% of their mean size (0.49 eV without RPBE)", "signs": "agree"}, "in_rev-vdW-DF2": {"bonded": "C to 1 Pt; O to 1 Si (×2); C to 1 Si", "bonds_to_the_slab_Å": {"C1–Pt(s)": [2.47], "O5–Si(s)": [1.71], "C9–Si(s)": [1.96], "O12–Si(s)": [1.73]}, "own_bonds_Å": {"C1–C4": 1.4, "C4–O5": 1.37, "C4–C6": 1.43, "C6–C8": 1.38, "C8–C9": 1.49, "C8–O12": 1.36}, "bader_charge_e": -1.96, "bader_charges_e": {"C1": -0.09, "C4": 0.54, "O5": -1.34, "C6": -0.0, "C8": 0.56, "C9": -0.57, "O12": -1.33}, "work_function_eV": {"clean": 5.07, "with_it": 4.73}, "d_band_centre_of_the_bonded_atoms_when_clean_eV": -3.52, "largest_move_of_a_slab_atom_Å": 0.24, "poses_and_their_eV_above_it_on_the_structures_mesh": [["C to 1 Pt; O to 1 Si (×2); C to 1 Si", 0.0], ["C to 1 Si (×2); O to 1 Si", 0.08], ["O to 1 Si (×2); C to 1 Si", 0.13], ["C to 1 Si; O to 1 Si (×2)", 0.13]], "structure_Å": "C1 0.00 0.00 1.48; H2 1.01 0.42 1.48; H3 -0.77 0.58 1.98; C4 -0.09 -1.39 1.60; O5 1.03 -2.15 1.40; C6 -1.27 -2.14 1.87; H7 -1.12 -3.21 2.04; C8 -2.58 -1.72 1.79; C9 -3.70 -2.70 1.81; H10 -4.60 -2.30 2.29; H11 -3.40 -3.65 2.28; O12 -2.91 -0.42 1.56; Pt(s) -0.72 0.52 -0.83; Si(s) 1.69 -2.61 -0.10; Si(s) -4.21 -3.04 -0.06; Si(s) -3.03 0.13 -0.07"}, "run_times": ["a search for a fragment's poses with the learned potential PET-MAD (108 atoms): 728 s on 16 vCPUs (Intel Xeon).", "relaxations with a learned potential, and not DFT (108 atoms): 22 s on one shared H100.", "rev-vdW-DF2 relaxation of a slab, 6 runs (96 to 108 atoms): 43 to 408 s each on 16 vCPUs (AMD EPYC, Intel Xeon).", "rev-vdW-DF2 single point on a slab, with a search for lower electronic states, 4 runs (96 to 108 atoms): 43 to 395 s each on 16 vCPUs (AMD EPYC, Intel Xeon).", "r²SCAN+rVV10 single point on a slab, with a search for lower electronic states, 2 runs (96 to 108 atoms): 204 to 219 s each on 16 vCPUs (AMD EPYC, Intel Xeon).", "optB88-vdW single point on a slab, with a search for lower electronic states, 2 runs (96 to 108 atoms): 54 to 57 s each on 16 vCPUs (AMD EPYC, Intel Xeon).", "RPBE single point on a slab, with a search for lower electronic states, 2 runs (96 to 108 atoms): 36 to 47 s each on 16 vCPUs (AMD EPYC).", "rev-vdW-DF2 force constants of an adsorbate by finite differences in the DFT code, 2 runs (108 atoms): 754 to 793 s each on 16 vCPUs (AMD EPYC)."]}